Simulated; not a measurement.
{"formula": "LaCu2ScO2Se2", "space_group": "P4mm", "property": "elastic stiffness", "method": {"name": "r²SCAN, from the stresses under small strains with the atoms relaxed, at 0 K", "program": "dft", "known_error": "In our tests of r²SCAN on semiconductors and insulators without moments, the bulk modulus was typically 6% from the measured one (167 crystals), and the shear modulus 4%, mostly too high (57)."}, "notes": ["The remaining notes are on the crystal's structure and ground state.", "r²SCAN binds monovalent Cu in oxides too weakly against divalent Cu and the metal, by about 0.1 eV for each Cu atom in our test against measurement. So it makes Cu₂O unstable against CuO and Cu, though the real one is stable.", "r²SCAN puts Cu's and Ag's filled d levels too high, so such a compound's gap is typically 0.6 to 1.1 eV too narrow, and can close."], "caution": "Some of these results are doubtful; see the notes after them.", "structure": {"cell": {"a": 3.876, "c": 8.786}, "sites": [["La", "1a", 0, 0, 0], ["Cu", "2c", 0.5, 0, 0.3699], ["Sc", "1b", 0.5, 0.5, 0.7463], ["O", "2c", 0.5, 0, 0.8433], ["Se", "1a", 0, 0, 0.5428], ["Se", "1b", 0.5, 0.5, 0.1851]], "relaxed_in": "r²SCAN", "starting_structure": "a calculated one from the Open Quantum Materials Database"}, "values": {"bulk_modulus_GPa": null, "shear_modulus_GPa": null, "young_modulus_GPa": null, "poisson_ratio": null, "elastically_stable": null, "elastic_constants_GPa": null, "density_g_per_cm3": 6.3}, "ground_state": {"method": "r²SCAN", "program": "dft", "energy_above_hull_meV_per_atom": 101, "magnetic_order": "none"}, "notes_on_the_results": {"notes": ["Two cells with opposite strains lie on average 0.07 meV per atom lower than they would if their stress were linear in the strain, so the stresses give no reliable elastic constants. That happens where the structure is a shallow saddle at 0 K, so that a small strain of either sign tips its atoms off their places.", "A linear fit to the stresses all the same gives, in GPa, C₁₁ = 175, C₁₂ = 47.6, C₁₃ = 57.1, C₃₃ = 112, C₄₄ = −52.4, C₆₆ = 49.0 (atoms relaxed under strains of about 1%, x along a and y in the plane of a and b). By those the crystal would be mechanically unstable, but such a fit can't show that it is. These numbers may be far off, and don't count as results."]}, "run_times": {"this_property": ["r²SCAN relaxation in a fixed cell for the elastic constants, 5 runs (8 atoms, 128 k-points): from 18 s (2 steps) to 70 s (7 steps) on 4 vCPUs (AMD EPYC), summing to 3.4 min."]}}